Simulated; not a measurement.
{"formula": "K6H4S", "space_group": "Cmcm", "property": "Bader charges", "method": {"name": "r²SCAN+rVV10, with Bader's analysis of the density", "program": "our DFT code", "known_error": "In our tests on over 100 crystals, our DFT code's and VASP's mean charges of an element differed by 0.01 e in the median, and by about 0.3 e at most, in perchlorates, where our DFT code's match a calculation with all the electrons."}, "notes": ["A Bader charge is not an oxidation state: in a salt it's usually smaller, and in an alloy it also counts how the atoms share the space.", "Our own script averages the atoms' charges, and gives any maximum of the density on a bond between two like atoms of a non-metal or metalloid to those atoms.", "The remaining notes are on the crystal's structure and ground state.", "The gap in r²SCAN+rVV10 is typically 20 to 30% too narrow, by our tests."], "values": {"mean_charges_e": {"K": 0.78, "H": -0.78, "S": -1.53}, "mean_basin_volumes_Å3": {"K": 24.1, "H": 21.2, "S": 43.9}}, "structure": {"cell": {"a": 4.215, "b": 13.028, "c": 19.986}, "sites": [["K", "4a", 0, 0, 0], ["K", "4c", 0, 0.1702, 0.25], ["K", "8f", 0, 0.2698, 0.5877], ["K", "8f", 0, 0.4483, 0.1606], ["H", "8f", 0, 0.0917, 0.1242], ["H", "8f", 0, 0.3618, 0.0391], ["S", "4c", 0, 0.8364, 0.25]], "relaxed_in": "r²SCAN+rVV10", "starting_structure": "a calculated one from the Alexandria database"}, "ground_state": {"method": "r²SCAN+rVV10", "program": "our DFT code", "energy_above_hull_meV_per_atom": 34, "magnetic_order": "none"}, "run_times": {"this_property": ["Our DFT code, r²SCAN+rVV10 single point with Bader charges (22 atoms, 96 k-points): 25 s on 16 vCPUs (Intel Xeon)."]}}